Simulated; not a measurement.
{"formula": "Rb6NiSi2O8", "space_group": "P-1", "property": "effective masses", "method": {"name": "r²SCAN+U without spin–orbit coupling or phonons, as the bare bands' conductivity masses, averaged over each edge's carriers at 300 K", "program": "The DFT code and BoltzTraP2 26.3.1"}, "notes": ["A carrier's mass is the harmonic mean over directions.", "The distance to the next band is the least at one k-point, among the states within 0.1 eV of the edge.", "A density-of-states mass gives the effective density of states at 300 K, and can lie under the conductivity mass where a band isn't parabolic.", "Values are capped at 50 mₑ. A heavier mass is only rough, and the interpolation's noise can make it far too light.", "Coordinates of k are in the reciprocal axes of the conventional cell.", "The remaining notes are on the crystal's structure and ground state.", "In a compound of low-spin Fe, Co or Ni without moments, the gap in r²SCAN+U can be too wide as well as too narrow."], "caution": "Some of these results are doubtful; see the notes after them.", "structure": {"cell": {"a": 6.456, "b": 6.888, "c": 7.704, "alpha": 85.24, "beta": 87.42, "gamma": 69.64}, "sites": [["Rb", "2i", 0.2008, 0.1983, 0.5222], ["Rb", "2i", 0.2739, 0.302, 0.0441], ["Rb", "2i", 0.3434, 0.667, 0.3349], ["Ni", "1a", 0, 0, 0], ["Si", "2i", 0.216, 0.7511, 0.7732], ["O", "2i", 0.0114, 0.0371, 0.2407], ["O", "2i", 0.1709, 0.5505, 0.71], ["O", "2i", 0.237, 0.7428, 0.9891], ["O", "2i", 0.4273, 0.7853, 0.6715]], "relaxed_in": "r²SCAN+U (U = 2.4 eV on Ni)", "starting_structure": "a guess, made by putting other elements into another crystal's structure, and relaxing or resizing it with learned potentials"}, "values": {"electron_mass_mₑ": 5.6, "electron_masses_by_direction_mₑ": {"at 3° from [1−10]": 3.0, "at 5° from c": 4.9, "at 7° from [110]": "over 50"}, "electron_density_of_states_mass_mₑ": 7.9, "effective_density_of_conduction_states_at_300_K_per_cm3": 5.6e+20, "conduction_bottom_at": "Γ", "distance_to_the_next_conduction_band_eV": 0.51, "hole_mass_mₑ": "over 50", "hole_masses_by_direction_mₑ": {"at 15° from [1−1−1]": 50, "at 16° from b": "over 50", "at 27° from [1−11]": "over 50"}, "hole_density_of_states_mass_mₑ": 30, "effective_density_of_valence_states_at_300_K_per_cm3": 4.1e+21, "valence_top_at": "zone-boundary point k = (0, 0, 0.5)", "distance_to_the_next_valence_band_eV": 0.03}, "ground_state": {"method": "r²SCAN+U", "program": "dft", "energy_above_hull_meV_per_atom": 23, "magnetic_order": "none"}, "notes_on_the_results": {"notes": ["Electrons, whose edge lies at Γ: 3.03 mₑ at 3° from [1−10], 4.90 at 5° from c and 360 at 7° from [110], with a harmonic mean of 5.59. Their density-of-states mass, with all bands and valleys, is 7.93 mₑ. At the edge's own wavevector, the next band lies 0.51 eV higher. Among the states within 0.1 eV of the edge, that vertical distance is no smaller.", "The valence band comes within 0.02 eV of its top at Γ too.", "Holes, whose edge lies at the zone-boundary point k = (0, 0, 0.5): 49.6 mₑ at 15° from [1−1−1], 74 at 16° from b and 310 at 27° from [1−11], with a harmonic mean of 81. Their band comes within 0.02 eV of that edge at Γ, where the gap counts as direct. Their density-of-states mass, with all bands and valleys, is 29.8 mₑ. At the edge's own wavevector, the next band lies 0.06 eV lower. Among the states within 0.1 eV of the edge, that vertical distance falls to about 0.03 eV."], "on_the_method": {"known_error": "We have no test on bands as narrow as its electrons' and holes', whose masses depend strongly on the functional and the U, and whose real carriers often hop as small polarons."}}, "run_times": {"this_property": ["r²SCAN+U single point with band energies, 5 runs (17 atoms, 140 k-points): from 23 s (bands at 92 k-points) to 45 s (bands at 320 k-points) on 16 vCPUs (Intel Xeon), summing to 2.6 min.", "BoltzTraP2, band interpolation and Boltzmann transport (17 atoms, 4 bands, 357 irreducible k-points): 3 s on 4 vCPUs (AMD EPYC).", "Together these used 42 vCPU-minutes."]}}